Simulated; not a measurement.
{"formula": "RbTi2Br8", "space_group": "P-1", "property": "orbital make-up of the electronic states", "method": {"name": "r²SCAN+U+rVV10 (U = 1.4 eV on Ti), with Löwdin's projections of the states", "program": "our DFT code", "known_error": "In our tests on eleven compounds of Cr to Ni, VASP's U, which acts on other orbitals than our DFT code's, gave the d states 1 to 9 points more of the valence edge, in one made the lowest empty state another band's, and moved the d states' centre up by up to 0.4 eV and the anion's p down by up to 0.6 in the five where those were compared, while another choice of orbitals often changes a share by 10 to 60% of itself."}, "notes": ["Our DFT code projects the states on free atoms' orbitals, made orthogonal by Löwdin's method, and our own script averages over energy, so counts and shares are approximate.", "A shell's centre is the mean energy of the middle 80% of its filled states, over all its element's atoms, and its marks are the means around their 10% and 90% points. Its count includes its share of the bonds, so a formally empty shell has one too.", "Energies are from the Fermi level, and states are counted down to −17 eV. A shell may have gaps between its marks, so its centre is a mean and needn't be a level. Weight in a distant band can pull a mark far out, and the centre too.", "The U lowers the filled states of the shell that it acts on and raises the empty ones, so these figures depend on its size.", "Densities of states are of both spins, and are converged to about 5%, except beside narrow peaks and in dips. Those at the Fermi level are averaged over about 0.1 eV, so beside a steep edge they take in its tail.", "The empty d shell of Rb isn't projected on, though those of Ca, Sr and Ba are. So the other atoms' figures take in part of that weight, and can read up to about a fifth higher than they would beside one of those three.", "The rest of the states lies in shells that aren't named, such as most elements' outer s, or in no orbital, as between the atoms. Most metals' empty p shells aren't projected on, so their neighbours' counts and shares take in part of that weight.", "These states are calculated without spin–orbit coupling, which would split Br 4p and Rb 4p.", "The remaining notes are on the crystal's structure and ground state.", "r²SCAN+U+rVV10 can choose the wrong magnetic order, or give one to a crystal that really has none.", "A U can give moments to a compound with one d electron that really has none, as it does the metal SrVO₃, and VO₂, whose ions really pair.", "With a U, an order of the d orbitals can distort a crystal far more than it really does."], "caution": "The crystal's structure or ground state is in some doubt; see the notes after the results.", "values": {"filled_shells": {"Rb 4p": {"electrons_per_atom": 6.0, "centre_eV": -11.5, "lower_mark_eV": -11.5, "upper_mark_eV": -11.5}, "Ti 3d": {"electrons_per_atom": 2.5, "centre_eV": -3.38, "lower_mark_eV": null, "upper_mark_eV": -0.5}, "Br 4p": {"electrons_per_atom": 5.4, "centre_eV": -3.44, "lower_mark_eV": -4.5, "upper_mark_eV": -2.4}}, "states_at_the_fermi_level_per_eV_per_atom": 0.87, "mean_states_per_eV_per_atom_in_ranges_from_the_fermi_level": {"−1.5 to 0 eV": 0.06, "−0.3 to 0 eV": 0.3, "0 to 0.3 eV": 0.3, "0 to 1.5 eV": 0.4}, "shares_at_the_fermi_level_percent": {"Ti 3d": 73, "Br 4p": 25, "the rest": 2}, "states_at_the_fermi_level_per_eV_per_atom_of_its_element": {"Ti 3d": 3.49, "Br 4p": 0.3}}, "structure": {"cell": {"a": 6.733, "b": 6.754, "c": 9.425, "alpha": 90.22, "beta": 90.66, "gamma": 119.33}, "sites": [["Rb", "1a", 0, 0, 0], ["Ti", "2i", 0.3341, 0.6693, 0.2547], ["Br", "2i", 0.0011, 0.6755, 0.3263], ["Br", "2i", 0.3183, 0.3253, 0.3246], ["Br", "2i", 0.3261, 0.0025, 0.6732], ["Br", "2i", 0.3351, 0.6706, 0.0003]], "relaxed_in": "r²SCAN+U+rVV10 (U = 1.4 eV on Ti)", "starting_structure": "a calculated one from the Alexandria database"}, "ground_state": {"method": "r²SCAN+U+rVV10", "program": "our DFT code", "energy_above_hull_meV_per_atom": 112, "magnetic_order": "ferromagnetic", "kind_of_order_is_decided_in_this_method": false}, "notes_on_the_results": {"notes": ["Part of Ti 3d lies far down, among the s bands, which pull its lower mark down to −6.8 eV, so that isn't given as a value.", "Within 1.5 eV of the Fermi level the density of states, per eV and atom and averaged over about 0.1 eV, is highest (1.85) at +1.45 eV. Unaveraged, it is under 0.002, as in a gap or a very light band, from about −2.17 to −0.07 eV.", "The remaining notes are on the crystal's structure and ground state.", "The crystal's relaxation began in space group P-3m1 with 11 atoms in the primitive cell, and didn't keep that symmetry.", "The magnetic order is undecided, since the lowest states are too close to rank with confidence.", "The electrons with a U may settle in several states, and this is the lowest that a search found in this cell.", "The ground state's Fermi level lies less than 0.1 eV above a gap of about 2.1 eV, with 1 electron between them for every 11 atoms, and about 0.1 eV below a gap of about 0.7 eV, with 1 hole between them for every 11 atoms.", "The crystal comes out as a metal with its U, which suits insulators: a U favours moments, and an order of charges or orbitals that would open a gap can be missed."]}, "run_times": {"this_property": ["Our DFT code, r²SCAN+U+rVV10 single point with density of states (11 atoms, 144 k-points, 847-point k-mesh for the density of states, spin-polarised): 5.2 min on 16 vCPUs (Intel Xeon)."]}}